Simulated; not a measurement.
{"formula": "MgAgAl3", "space_group": "P2_1/m", "property": "plasma frequency and Fermi velocity", "method": {"name": "r²SCAN", "program": "The DFT code and BoltzTraP2 26.3.1", "known_error": "In our tests on 28 metals, its plasma frequencies missed the measured ones by 13% in the median and were mostly too high, most of all in the magnets Fe and FeSn, at 1.7 and 2.6 times the measured."}, "notes": ["BoltzTraP2 interpolated the bands from 2356 irreducible k-points. The sums over the Fermi surface are at 300 K, without spin–orbit coupling. The plasma frequency is Drude's, unscreened. All electrons are taken to have one mean free path λ, which isn't calculated. Correlations that make electrons heavier are left out."], "structure": {"cell": {"a": 5.118, "b": 5.361, "c": 6.989, "beta": 110.48}, "sites": [["Mg", "2e", 0.2151, 0.25, 0.1525], ["Ag", "2e", 0.6231, 0.25, 0.9608], ["Al", "2e", 0.6727, 0.25, 0.5999], ["Al", "4f", 0.1967, 0.0031, 0.6879]], "relaxed_in": "r²SCAN", "starting_structure": "a calculated one from the Alexandria database"}, "values": {"plasma_frequency_eV": 5.77, "rms_fermi_velocity_1e5_m_per_s": 8.98, "resistivity_times_mean_free_path_1e-16_ohm_m2": 14.5, "lowest_plasma_frequency_eV": 5.48, "highest_plasma_frequency_eV": 6.03, "resistivity_times_mean_free_path_along_best_axis_1e-16_ohm_m2": 14.0, "resistivity_times_mean_free_path_along_worst_axis_1e-16_ohm_m2": 15.3}, "ground_state": {"method": "r²SCAN", "program": "dft", "energy_above_hull_meV_per_atom": 78, "magnetic_order": "none"}, "notes_on_the_results": {"notes": ["The plasma frequency is 6.03 eV at 13° from the normal to the bc plane, 5.78 along b and 5.48 at 13° from c, with a root mean square of 5.77. On their own k-mesh, these sums have 0.28 states per eV and atom at the Fermi level.", "The resistivity times λ is 14.0 × 10⁻¹⁶ Ω m² at 12° from [101], 14.2 along b and 15.3 at 7° from [10−1], with a harmonic mean of 14.5."]}, "run_times": {"this_property": ["r²SCAN single point with band energies, 7 runs (10 atoms, 252 k-points): from 8 s (bands at 324 k-points) to 28 s (bands at 2,356 k-points) on 16 vCPUs (AMD EPYC), summing to 94 s.", "BoltzTraP2, band interpolation and Boltzmann transport, 4 runs (10 atoms, 4 bands): from 10 s (126 irreducible k-points) to 38 s (2,356 irreducible k-points) on 4 vCPUs (AMD EPYC), summing to 73 s.", "Together these used 30 vCPU-minutes."]}}